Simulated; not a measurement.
{"formula": "C11H13N5O5", "space_group": "P1", "property": "orbital make-up of the electronic states", "method": {"name": "r²SCAN+rVV10, with Löwdin's projections of the states", "program": "our DFT code", "known_error": "In our tests on 61 crystals, our DFT code and VASP agreed within 0.05 eV on a centre and 1 point on a share nine times in ten, but another choice of orbitals often changes a share by 10 to 60% of itself, and typically moves a centre by 0.1 eV, or by 0.3 for an early metal's d and 0.7 for a metal's p."}, "notes": ["Our DFT code projects the states on free atoms' orbitals, made orthogonal by Löwdin's method, and our own script averages over energy, so counts and shares are approximate.", "A shell's centre is the mean energy of the middle 80% of its filled states, over all its element's atoms, and its marks are the means around their 10% and 90% points. Its count includes its share of the bonds, so a formally empty shell has one too.", "Energies are from the valence-band top, and states are counted down to −12 eV. A shell may have gaps between its marks, so its centre is a mean and needn't be a level. Weight in a distant band can pull a mark far out, and the centre too.", "The shares of the highest filled and the lowest empty state are means over any states that are degenerate with them. Those within 0.3 eV can differ, since a flatter band nearby can outweigh that state.", "The rest of the states lies in shells that aren't named, such as most elements' outer s, or in no orbital, as between the atoms.", "The remaining notes are on the crystal's structure and ground state.", "In a crystal of molecules, the gap in r²SCAN+rVV10 was typically 35 to 45% narrower than by G₀W₀ in our tests."], "caution": "Some of these results are doubtful; see the notes after them.", "structure": {"cell": {"a": 4.837, "b": 8.766, "c": 13.885, "alpha": 106.2, "beta": 94.4, "gamma": 92.03}, "sites": [["C", "1a", 0, 0, 0], ["C", "1a", 0.0033, 0.4859, 0.2508], ["C", "1a", 0.0137, 0.5631, 0.3631], ["C", "1a", 0.0118, 0.0757, 0.9194], ["C", "1a", 0.0239, 0.221, 0.772], ["C", "1a", 0.1691, 0.7241, 0.3724], ["C", "1a", 0.1936, 0.0319, 0.8425], ["C", "1a", 0.268, 0.5496, 0.1166], ["C", "1a", 0.2797, 0.5413, 0.224], ["C", "1a", 0.4688, 0.0954, 0.5134], ["C", "1a", 0.6139, 0.0725, 0.3394], ["C", "1a", 0.6367, 0.0315, 0.4312], ["C", "1a", 0.6377, 0.1823, 0.0623], ["C", "1a", 0.6547, 0.4, 0.8368], ["C", "1a", 0.6993, 0.917, 0.5984], ["C", "1a", 0.69, 0.5274, 0.7101], ["C", "1a", 0.7887, 0.5688, 0.8854], ["C", "1a", 0.8037, 0.4744, 0.6072], ["C", "1a", 0.8198, 0.9155, 0.4423], ["C", "1a", 0.8393, 0.2016, 0.9209], ["C", "1a", 0.9075, 0.6056, 0.7961], ["C", "1a", 0.9396, 0.8955, 0.2783], ["H", "1a", 0.0209, 0.2794, 0.7128], ["H", "1a", 0.0697, 0.841, 0.2195], ["H", "1a", 0.1086, 0.5541, 0.7833], ["H", "1a", 0.145, 0.6479, 0.1077], ["H", "1a", 0.163, 0.4381, 0.0692], ["H", "1a", 0.1436, 0.512, 0.4855], ["H", "1a", 0.2856, 0.7697, 0.4459], ["H", "1a", 0.3845, 0.8552, 0.8863], ["H", "1a", 0.3337, 0.2435, 0.3744], ["H", "1a", 0.4435, 0.4658, 0.2373], ["H", "1a", 0.4448, 0.1969, 0.2509], ["H", "1a", 0.3997, 0.0694, 0.6541], ["H", "1a", 0.4917, 0.8963, 0.7763], ["H", "1a", 0.4763, 0.3771, 0.875], ["H", "1a", 0.5176, 0.6038, 0.7076], ["H", "1a", 0.5331, 0.6606, 0.9833], ["H", "1a", 0.5915, 0.4625, 0.0507], ["H", "1a", 0.6376, 0.4628, 0.5468], ["H", "1a", 0.7857, 0.016, 0.1267], ["H", "1a", 0.8086, 0.5787, 0.3914], ["H", "1a", 0.8348, 0.5306, 0.2114], ["H", "1a", 0.8939, 0.359, 0.596], ["H", "1a", 0.9373, 0.7329, 0.8075], ["H", "1a", 0.9467, 0.5725, 0.9469], ["H", "1a", 0.9508, 0.6873, 0.61], ["H", "1a", 0.9752, 0.3567, 0.2322], ["O", "1a", 0.0243, 0.5822, 0.6001], ["O", "1a", 0.1439, 0.8919, 0.0104], ["O", "1a", 0.1797, 0.4754, 0.4138], ["O", "1a", 0.2905, 0.1926, 0.5141], ["O", "1a", 0.3451, 0.6988, 0.2953], ["O", "1a", 0.4661, 0.2228, 0.1248], ["O", "1a", 0.534, 0.5706, 0.0831], ["O", "1a", 0.579, 0.674, 0.9185], ["O", "1a", 0.5776, 0.388, 0.736], ["O", "1a", 0.7143, 0.8639, 0.6729], ["N", "1a", 0.1948, 0.1096, 0.7694], ["N", "1a", 0.3706, 0.9194, 0.8356], ["N", "1a", 0.4465, 0.1783, 0.3205], ["N", "1a", 0.5189, 0.0337, 0.5942], ["N", "1a", 0.6661, 0.2587, 0.99], ["N", "1a", 0.77, 0.9998, 0.2632], ["N", "1a", 0.8052, 0.0598, 0.0659], ["N", "1a", 0.8567, 0.8602, 0.5213], ["N", "1a", 0.8474, 0.2723, 0.8432], ["N", "1a", 0.9741, 0.8492, 0.3626]], "relaxed_in": "r²SCAN+rVV10", "starting_structure": "a measured one from the Crystallography Open Database"}, "values": {"filled_shells": {"C 2p": {"electrons_per_atom": 2.4, "centre_eV": -5.66, "lower_mark_eV": -9.6, "upper_mark_eV": -1.9}, "H 1s": {"electrons_per_atom": 0.6, "centre_eV": -5.89, "lower_mark_eV": -9.8, "upper_mark_eV": -2.0}, "O 2p": {"electrons_per_atom": 4.7, "centre_eV": -3.27, "lower_mark_eV": -7.7, "upper_mark_eV": -0.6}, "N 2p": {"electrons_per_atom": 3.6, "centre_eV": -4.84, "lower_mark_eV": -10.0, "upper_mark_eV": -0.8}}, "shares_within_0.3_eV_of_the_valence_band_top_percent": {"N 2p": 38, "C 2p": 34, "O 2p": 26, "H 1s": 1, "the rest": 2}, "shares_within_0.3_eV_of_the_conduction_band_bottom_percent": {"C 2p": 63, "N 2p": 25, "O 2p": 7, "the rest": 5}, "shares_of_the_highest_filled_state_percent": {"C 2p": 37, "N 2p": 34, "O 2p": 26, "H 1s": 1, "the rest": 2}, "shares_of_the_lowest_empty_state_percent": {"C 2p": 64, "N 2p": 25, "O 2p": 5, "H 1s": 1, "the rest": 5}}, "ground_state": {"method": "r²SCAN+rVV10", "program": "our DFT code", "energy_above_hull_meV_per_atom": 180, "magnetic_order": "none"}, "notes_on_the_results": {"notes": ["What a shell has below the lowest energy that is counted, as in the 2s bands of N, O and F, is left out, so its count can be short. That limit may run through a band here, so the marks and centres of N 2p may depend on it."]}, "run_times": {"this_property": ["Our DFT code, r²SCAN+rVV10 single point with density of states (68 atoms, 45 k-points, 420-point k-mesh for the density of states): 9.8 min on 16 vCPUs (Intel Xeon)."]}}